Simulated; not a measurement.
{"formula": "Ti4GaSn", "space_group": "C2/m", "property": "optical response and colour of a metal", "method": {"name": "r²SCAN", "program": "dft", "known_error": "In our tests on 21 metals, its reflectance near 633 nm missed the measured one by 4 percentage points in the median, but by 19 to 28 in copper, TiN and AuAl₂, and in an earlier test by 38 in VN."}, "notes": ["The spectrum is that of independent particles, without local fields or spin–orbit coupling. The free electrons' damping isn't calculated, but taken as 0.1 eV. The transitions between bands are smeared by 0.1 eV, and their lifetimes, which would smooth peaks and dips, are left out.", "A reflectance is a flat surface's at normal incidence, and the colour is that of its mirror reflection in daylight. They and ε are means over polarisations. The film is free-standing and has that mean ε, and the sunlight is AM1.5G. The sphere is far smaller than the wavelength, and a value for a range is a mean over photon energy.", "The lowest plasmon is taken as the first energy at which ε₁ rises through zero with an ε₂ under 2, or under 5 if that zero is sharp. The strongest peak of energy loss can lie far higher. Over 8 eV ε₁ often grazes zero, so the plasmon can be many eV wide, and another zero could have counted. Its energy hasn't been tested against measurement."], "caution": "The crystal's structure or ground state is in some doubt; see the notes after the results.", "values": {"unscreened_plasma_energy_of_free_electrons_eV": 3.09, "least_unscreened_plasma_energy_over_polarisations_eV": 1.75, "polarisation_of_plasmon_and_onset": "in the direction in which the crystal conducts best", "lowest_plasmon_eV": 16.68, "interband_onset_eV": null, "reflectance_percent": {"450 nm": 51, "550 nm": 53, "633 nm": 53, "650 nm": 53}, "permittivity_at_633_nm": {"ε1": 5.7, "ε2": 23}, "interband_ε2": {"0.5 eV": 36, "0.75 eV": 30, "1 eV": 32, "1.25 eV": 31, "1.5 eV": 28, "2 eV": 23, "3 eV": 18, "5 eV": 9.7}, "colour_CIELAB": {"L*": 78, "a*": 0, "b*": 1, "C*": 1}, "sunlight_absorbed_by_an_opaque_piece_percent": 45, "daylight_through_a_10_nm_film_percent": 20, "width_of_hyperbolic_range_eV": 0.0, "absorption_of_a_small_sphere_in_water_um2_per_um3": {"400 to 700 nm": 12, "700 to 1350 nm": 4.4}, "mean_interband_ε2_from_800_to_2500_nm": 31}, "structure": {"cell": {"a": 9.64, "b": 3.64, "c": 6.198, "beta": 108.51}, "sites": [["Ti", "4i", 0.3315, 0, 0.6761], ["Ti", "4i", 0.3343, 0, 0.1561], ["Ga", "2a", 0, 0, 0], ["Sn", "2c", 0, 0, 0.5]], "relaxed_in": "r²SCAN", "starting_structure": "a calculated one from the Alexandria database"}, "ground_state": {"method": "r²SCAN", "program": "dft", "energy_above_hull_meV_per_atom": 72, "magnetic_order": "none"}, "notes_on_the_results": {"notes": ["The free electrons' plasma energy is 3.09 eV (4.4 along c, 2.6 along b and 1.7 perpendicular to the bc plane). The plasmon is given for light polarised in the direction in which the crystal conducts best. That polarisation's ε₁ first rises through zero at 0.75 eV, but with an ε₂ of 26 that is too damped to count as a plasmon. The lowest zero that is sharp, or has little loss, is the plasmon at 16.68 eV.", "For light polarised in the direction in which the crystal conducts best, the ε₂ of the transitions between bands is already over 1 at 0.3 eV, the lowest energy that is looked at, so no onset is given. A clear window, in which it stays under 1 just above the plasmon, is looked for only where the plasmon lies under 5 eV.", "At 633 nm, depending on the polarisation, the reflectance runs from 50 to 55%, a contrast of 5 points.", "The absorption of a small sphere of it in water has no strong, clear peak between 0.5 and 5 eV, but rises to 48 μm² per μm³ by 5 eV. The sphere's plasmon needs ε₁ near −3.5 and a small ε₂.", "From 2.17 eV to 3.19 eV, ε₁ is negative for one polarisation and positive for another, and that is the widest of several such stretches. But to count as hyperbolic it has to be larger in size than ε₂ in both, and no such range is 0.05 eV wide. Within that stretch it comes nearest at 2.48 eV, where ε is −6.2 + 19i along c and 7.7 + 17i perpendicular to the bc plane.", "The remaining notes are on the crystal's structure and ground state.", "Another structure of this formula, one from OQMD in space group P-6m2, lies 31 meV per atom below the crystal."]}, "run_times": {"this_property": ["r²SCAN single point with independent-particle optics (6 atoms, 576 k-points, 90 bands, k·p interpolation between the k-points): 1.9 min on 4 vCPUs (Intel Xeon)."]}}